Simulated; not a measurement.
{"series": "Se vacancy at the dislocations of ZnSe", "what_changes": "the dislocation", "about": "These values are gathered from the members' own records, and the series may have further members that aren't given here. A pair of members is compared in the methods that have both. The methods disagree on it if two put it in opposite orders, each by more than any stated margin, and it's otherwise too close to tell if one is within that margin. Signs are counted likewise. A percentage is null where the mean size is within the margin. Agreement between methods doesn't show that they're right.", "quantities": [{"quantity": "the binding energy at the best place found, with the Fermi level at mid-gap unless a note says otherwise, in eV (positive for attraction)", "methods_and_checks": ["Plane-wave PAW DFT, on periodic arrays of dislocations 1 to 4 nm apart. r²SCAN relaxed the structures, and the other methods are single points. This kind of calculation missed its small check against measurements. In Si, r²SCAN binds neutral O 44% and neutral B 90% more strongly than measured, and neutral Au 53% more weakly, though measurements average over sites. A weaker check of sites, mostly against images of nitride alloys, passed with 9 of 10: in eight cases in GaN, AlN and diamond (four from one experiment) r²SCAN puts the solute on the observed side of the core, as its size alone would, and in GaN it picks the dislocation that gathers more Al, but not the one that gathers more Mg. Binding energies in other hosts, and the charge levels, are unchecked."], "members": [{"member": "30° Shockley partial (Se core)", "note": "Its charge is +2 at the core and +2 in the perfect crystal. Its record lists doubts.", "r²SCAN": 2.21, "HSE06": 2.31, "dielectric-dependent r²SCAN hybrid": 2.3}, {"member": "30° Shockley partial (Zn core)", "note": "Its charge is 0 at the core and +2 in the perfect crystal.", "r²SCAN": 0.64, "HSE06": 0.45, "dielectric-dependent r²SCAN hybrid": 0.44}, {"member": "perfect screw dislocation (glide set)", "note": "Its charge is +2 at the core and +2 in the perfect crystal. Its record lists doubts.", "r²SCAN": 1.3, "HSE06": 1.33, "dielectric-dependent r²SCAN hybrid": 1.34}], "agreement": {"margin": 0.03, "all methods": {"on_each_member's_sign": {"agree": 3, "disagree": 0}, "on_each_pair's_order": {"agree": 3, "disagree": 0}}, "HSE06 against r²SCAN": {"on_each_member's_sign": {"agree": 3, "disagree": 0}, "on_each_pair's_order": {"agree": 3, "disagree": 0}, "mean_difference": -0.02, "mean_absolute_difference_as_percent_of_the_mean_size": 7.7, "mean_absolute_difference_in_changes_between_members_as_percent_of_their_mean_size": 18.5}, "dielectric-dependent r²SCAN hybrid against r²SCAN": {"on_each_member's_sign": {"agree": 3, "disagree": 0}, "on_each_pair's_order": {"agree": 3, "disagree": 0}, "mean_difference": -0.0233, "mean_absolute_difference_as_percent_of_the_mean_size": 8.0, "mean_absolute_difference_in_changes_between_members_as_percent_of_their_mean_size": 18.5}}}]}